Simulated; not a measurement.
{"fragment": "Mo(CO)3", "formula": "MoC3O3", "face": "Mo(111)", "about": "Part of a network of reactions for the thermal atomic layer deposition of Mo on itself. The slab was cut from the crystal at rev-vdW-DF2's lattice (a = 3.149 Å), and is 9.7 Å thick, with its lowest 50% of atoms held. In rev-vdW-DF2 its surface energy is 8% above that of the lowest face that was tried, (110). In rev-vdW-DF2's tests of this slab with Cl, CO and an adatom, a finer k-mesh than the energies' moved an energy of adsorption by up to 0.03 eV (1.5%), a wider cell (where the site was the same) by 0.010 eV (0.6%), and more held layers by 0.06 eV (3.7%), where the percentages are of those energies' mean size.", "method": "Plane-wave PAW DFT. rev-vdW-DF2 made the structures and vibrations, from starts that learned potentials proposed, and r²SCAN+rVV10, optB88-vdW and RPBE are single points on those structures. optB88-vdW is close kin to rev-vdW-DF2, so their agreement shows little, and RPBE has no dispersion, so it binds large fragments too weakly. A star marks what is adsorbed. Each fragment is alone in its cell on a clean face, where a film that grows is crowded and rough. Energies are electronic, with no zero-point energy unless they say so. The slab is Mo84, with its lowest 42 atoms held, in a cell of 1.20 nm² by 27.5 Å, with a dipole correction. Its k-mesh is 2×2 shifted for structures and 3×3 shifted for energies, which are extrapolated from a Gaussian smearing of 0.2 eV. Each energy had a search for lower electronic states. rev-vdW-DF2's also tested for a magnet, and the other methods have spin only where it found one. Free molecules and solids were relaxed in rev-vdW-DF2 too, in cells and meshes of their own, and each method has one cutoff for them and the slab. Atoms count as bonded within 1.22 times the sum of their covalent radii plus 0.1 Å, and hollows of different stacking aren't told apart. Wavenumbers are with the slab held still, so by the reduced mass the stretch of a bond to one of its atoms is too low, by up to about half where that atom is much the lighter.", "search": "The learned potential PET-MAD relaxed 112 starts, which were made by docking it at random sites. It then tried 96 changes to the lowest. Another learned potential relaxed 144 more starts. DFT relaxed 5 of the proposed structures.", "known_errors": ["Against 9 binding energies of H, O and small molecules on Ru, Rh and Ir, derived from measurements, the mean absolute error was 0.33 eV (29% of the mean size) in rev-vdW-DF2, 0.49 (43%) in r²SCAN+rVV10, 0.33 (29%) in optB88-vdW and 0.29 (25%) in RPBE. In rev-vdW-DF2, all of them were too strong. RPBE's error is mostly that of NH₃ and two alkanes, which it binds too weakly or not at all. In rev-vdW-DF2, 7 differences between them of over 0.2 eV (0.61 on average) were 25% off, and 100% had the right sign. So rev-vdW-DF2 missed our pass mark (0.2 eV and 25%, with differences under 50% off and 85% right in sign). Trends between faces are barely tested. No measured case had a halogen, a precursor or a large ligand, or was on Mo or a compound.", "In all 26 whole reactions that were checked against tabulated enthalpies (of metal halides, carbonyls and RuO₄), all four methods put the way from the gaseous precursor to the film too far uphill, by a mean 1.6 to 1.9 eV a molecule (47% to 57% of the mean size). Their spread doesn't show this error, and how it's shared among the steps is unknown.", "A random 75 early fragments were searched again, about three times as hard and from another seed. In rev-vdW-DF2 that found a state over 0.1 eV lower (3% of a mean formation energy) in 6 of them, by at most 0.8 eV. The larger ones among them had had about 50 to 65 starts on PET-MAD, where later ones have 112."], "first_starts_that_became_something_else_on_PET-MAD": {"Mo(CO)2* + CO*": 7, "MoOC(CO)2*": 1}, "formation_energy_eV": {"reaction": "Mo(solid) + 3 CH4(g) + 3 H2O(g) → Mo(CO)3* + 9 H2(g)", "rev-vdW-DF2": 2.64, "r²SCAN+rVV10": 3.15, "optB88-vdW": 2.37, "RPBE": 3.57, "range": "1.20 eV, 41% of their mean size (0.78 eV without RPBE)", "signs": "agree"}, "in_rev-vdW-DF2": {"bonded": "Mo to 7 Mo; C to 1 Mo (×3)", "bonds_to_the_slab_Å": {"Mo1–Mo(s)": [2.77, 2.8, 2.81, 2.81, 3.19, 3.19, 3.19], "C2–Mo(s)": [2.44], "C4–Mo(s)": [2.44], "C6–Mo(s)": [2.44]}, "own_bonds_Å": {"Mo1–C2": 2.0, "C2–O3": 1.18, "Mo1–C4": 2.0, "C4–O5": 1.18, "Mo1–C6": 2.0, "C6–O7": 1.18}, "bader_charge_e": -0.69, "bader_charges_e": {"Mo1": 0.83, "C2": 0.6, "O3": -1.11, "C4": 0.6, "O5": -1.11, "C6": 0.6, "O7": -1.11}, "work_function_eV": {"clean": 4.27, "with_it": 5.07}, "d_band_centre_of_the_bonded_atoms_when_clean_eV": -0.17, "largest_move_of_a_slab_atom_Å": 0.13, "wavenumbers_cm-1": "39 57 58 73 74 74 125 126 160 378 389 390 424 425 432 473 473 532 1811 1813 1850", "poses_and_their_eV_above_it_on_the_structures_mesh": [["Mo to 7 Mo; C to 1 Mo (×3)", 0.0], ["Mo to 7 Mo; C to 1 Mo (×3); O to 2 Mo (×3)", 0.05], ["Mo to 4 Mo; C to 4 Mo; O to 1 Mo (×2); C to 2 Mo; C to 1 Mo", 0.06], ["Mo to 7 Mo; C to 2 Mo (×2); O to 1 Mo; C to 1 Mo; O to 2 Mo", 0.09]], "structure_Å": "Mo1 0.00 0.00 1.20; C2 -1.10 -1.24 2.32; O3 -1.73 -1.95 3.02; C4 -0.53 1.57 2.33; O5 -0.83 2.47 3.03; C6 1.62 -0.34 2.33; O7 2.55 -0.53 3.03; Mo(s) 0.00 0.00 -1.56; Mo(s) 0.84 -2.43 -0.69; Mo(s) 1.69 1.94 -0.69; Mo(s) -2.52 0.49 -0.69; Mo(s) 2.52 -0.48 0.06; Mo(s) -1.68 -1.93 0.06; Mo(s) -0.85 2.42 0.06"}, "run_times": ["a search for a fragment's poses with the learned potential PET-MAD (91 atoms): 718 s on 16 vCPUs (Intel Xeon).", "relaxations with a learned potential, and not DFT (91 atoms): 18 s on one shared H100.", "rev-vdW-DF2 relaxation of a slab, 6 runs (84 to 91 atoms): 71 to 596 s each on 16 vCPUs (AMD EPYC, Intel Xeon).", "rev-vdW-DF2 single point on a slab, with a search for lower electronic states, 3 runs (84 to 91 atoms): 73 to 1,443 s each on 16 vCPUs (AMD EPYC, Intel Xeon).", "r²SCAN+rVV10 single point on a slab, with a search for lower electronic states, 2 runs (84 to 91 atoms): 220 to 508 s each on 16 vCPUs (AMD EPYC).", "optB88-vdW single point on a slab, with a search for lower electronic states, 2 runs (84 to 91 atoms): 70 to 114 s each on 16 vCPUs (AMD EPYC, Intel Xeon).", "RPBE single point on a slab, with a search for lower electronic states, 2 runs (84 to 91 atoms): 80 to 150 s each on 16 vCPUs (AMD EPYC).", "a run of the DFT code that needed more memory (91 atoms): 1,884 s on 16 vCPUs (Intel Xeon).", "rev-vdW-DF2 single point on a slab, with a search for lower electronic states (91 atoms): 291 s on 32 vCPUs (AMD EPYC).", "rev-vdW-DF2 force constants of an adsorbate by finite differences in the DFT code, 2 runs (91 atoms): 452 to 1,808 s each on 16 vCPUs (AMD EPYC, Intel Xeon)."]}